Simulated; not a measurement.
{"series": "The ions of RuOₙH, in the gas", "what_changes": "the number of O ligands, n", "about": "These values are gathered from the members' own records, and the series may have further members that aren't given here. A pair of members is compared in the methods that have both. The methods disagree on it if two put it in opposite orders, each by more than any stated margin, and it's otherwise too close to tell if one is within that margin. Signs are counted likewise. A percentage is null where the mean size is within the margin. Agreement between methods doesn't show that they're right.", "quantities": [{"quantity": "the vertical ionisation energy, in eV", "methods_and_checks": ["Single points in PySCF, in a triple-zeta basis with diffuse functions (quadruple zeta for CCSD(T)), on ωB97X-D3(BJ) structures, with a shared spin–orbit shift and, unless the value is vertical, zero-point energy. A member may never have been made. The check that follows covers only the members that are marked as within it. On 24 measured vertical ionisation energies of transition metals' compounds (d⁰ and d¹⁰ halides and oxides, metallocenes and two carbonyls), ωB97M-V is off by a mean of 0.22 eV (2.3%), which passes the limit of 5% that was set beforehand, as do its trends."], "members": [{"member": "RuH", "note": "The lowest state of RuH⁺ at the neutral's structure differs from the neutral's by more than one electron's orbital, so a spectrum's first strong band may be another's.", "ωB97M-V": 8.24, "PBE0-D3(BJ)": 8.27, "r²SCAN-D4": 8.33, "B2GP-PLYP-D3(BJ)": 8.2, "CCSD(T)": 8.16}, {"member": "Ru(O)H", "ωB97M-V": 9.06, "PBE0-D3(BJ)": 9.2, "r²SCAN-D4": 9.24, "B2GP-PLYP-D3(BJ)": 9.14, "CCSD(T)": 8.99}, {"member": "RuO2H", "note": "In the reference determinant of CCSD(T), RuO2H⁺ at the neutral's structure is a mixture of spins (⟨S²⟩ is 0.76, against 0.00 for a pure singlet), which makes CCSD(T) less sure.", "ωB97M-V": 10.69, "PBE0-D3(BJ)": 10.64, "r²SCAN-D4": 10.44, "B2GP-PLYP-D3(BJ)": 10.24, "CCSD(T)": 10.6}], "agreement": {"margin": 0.05, "all methods": {"on_each_member's_sign": {"agree": 3, "disagree": 0}, "on_each_pair's_order": {"agree": 3, "disagree": 0}}, "PBE0-D3(BJ) against ωB97M-V": {"on_each_member's_sign": {"agree": 3, "disagree": 0}, "on_each_pair's_order": {"agree": 3, "disagree": 0}, "mean_difference": 0.04, "mean_absolute_difference_as_percent_of_the_mean_size": 0.8, "mean_absolute_difference_in_changes_between_members_as_percent_of_their_mean_size": 7.8}, "r²SCAN-D4 against ωB97M-V": {"on_each_member's_sign": {"agree": 3, "disagree": 0}, "on_each_pair's_order": {"agree": 3, "disagree": 0}, "mean_difference": 0.00667, "mean_absolute_difference_as_percent_of_the_mean_size": 1.9, "mean_absolute_difference_in_changes_between_members_as_percent_of_their_mean_size": 17.6}, "B2GP-PLYP-D3(BJ) against ωB97M-V": {"on_each_member's_sign": {"agree": 3, "disagree": 0}, "on_each_pair's_order": {"agree": 3, "disagree": 0}, "mean_difference": -0.137, "mean_absolute_difference_as_percent_of_the_mean_size": 2.0, "mean_absolute_difference_in_changes_between_members_as_percent_of_their_mean_size": 21.6}, "CCSD(T) against ωB97M-V": {"on_each_member's_sign": {"agree": 3, "disagree": 0}, "on_each_pair's_order": {"agree": 3, "disagree": 0}, "mean_difference": -0.08, "mean_absolute_difference_as_percent_of_the_mean_size": 0.9, "mean_absolute_difference_in_changes_between_members_as_percent_of_their_mean_size": 0.8}}}, {"quantity": "the adiabatic ionisation energy, in eV"}, {"quantity": "the adiabatic electron affinity, in eV", "methods_and_checks": ["Single points in PySCF, in a triple-zeta basis with diffuse functions (quadruple zeta for CCSD(T)), on ωB97X-D3(BJ) structures, with a shared spin–orbit shift and, unless the value is vertical, zero-point energy. A member may never have been made. Each ion has the lowest form that any start reached. Other isomers weren't searched for, and may lie lower. The check that follows covers only the members that are marked as within it. On 36 measured adiabatic electron affinities of transition metals' compounds (mostly oxides and carbonyls, with only two halides), ωB97M-V is off by a mean of 0.20 eV (9.8%), which passes the limit of 12% that was set beforehand, as do its trends."], "members": [{"member": "RuH", "note": "In ωB97M-V, RuH⁻ is a mixture of spins (⟨S²⟩ is 2.32, against 2.00 for a pure triplet), and no energy is corrected for that.", "ωB97M-V": 0.66, "PBE0-D3(BJ)": 0.6, "r²SCAN-D4": 0.71, "B2GP-PLYP-D3(BJ)": 0.51, "CCSD(T)": 0.74}, {"member": "Ru(O)H", "note": "The quintet of Ru(O)H⁻ lies too close to its triplet to be sure of its spin. In the reference determinant of B2GP-PLYP-D3(BJ), Ru(O)H⁻ is a mixture of spins (⟨S²⟩ is 2.27, against 2.00 for a pure triplet), which makes B2GP-PLYP-D3(BJ) less sure.", "ωB97M-V": 1.38, "PBE0-D3(BJ)": 1.27, "r²SCAN-D4": 1.32, "B2GP-PLYP-D3(BJ)": 1.17, "CCSD(T)": 1.45}, {"member": "RuO2H", "ωB97M-V": 2.98, "PBE0-D3(BJ)": 2.79, "r²SCAN-D4": 2.66, "B2GP-PLYP-D3(BJ)": 2.72, "CCSD(T)": 2.89}], "agreement": {"margin": 0.05, "all methods": {"on_each_member's_sign": {"agree": 3, "disagree": 0}, "on_each_pair's_order": {"agree": 3, "disagree": 0}}, "PBE0-D3(BJ) against ωB97M-V": {"on_each_member's_sign": {"agree": 3, "disagree": 0}, "on_each_pair's_order": {"agree": 3, "disagree": 0}, "mean_difference": -0.12, "mean_absolute_difference_as_percent_of_the_mean_size": 7.2, "mean_absolute_difference_in_changes_between_members_as_percent_of_their_mean_size": 5.6}, "r²SCAN-D4 against ωB97M-V": {"on_each_member's_sign": {"agree": 3, "disagree": 0}, "on_each_pair's_order": {"agree": 3, "disagree": 0}, "mean_difference": -0.11, "mean_absolute_difference_as_percent_of_the_mean_size": 8.6, "mean_absolute_difference_in_changes_between_members_as_percent_of_their_mean_size": 15.9}, "B2GP-PLYP-D3(BJ) against ωB97M-V": {"on_each_member's_sign": {"agree": 3, "disagree": 0}, "on_each_pair's_order": {"agree": 3, "disagree": 0}, "mean_difference": -0.207, "mean_absolute_difference_as_percent_of_the_mean_size": 12.4, "mean_absolute_difference_in_changes_between_members_as_percent_of_their_mean_size": 4.7}, "CCSD(T) against ωB97M-V": {"on_each_member's_sign": {"agree": 3, "disagree": 0}, "on_each_pair's_order": {"agree": 3, "disagree": 0}, "mean_difference": 0.02, "mean_absolute_difference_as_percent_of_the_mean_size": 4.8, "mean_absolute_difference_in_changes_between_members_as_percent_of_their_mean_size": 7.3}}}, {"quantity": "the peak of the total cross section for ionisation by electrons, in Å²", "methods_and_checks": ["The binary-encounter-Bethe (BEB) model, on PySCF's Hartree–Fock orbitals with its threshold moved to DFT's ionisation energy, or on G₀W₀'s levels from ωB97X-D3(BJ). Both have core potentials beyond Ne. On 1 measured peak cross section of a transition metal's compound, BEB on Hartree–Fock's levels is off by 0.30 Å² (2.0%), but that is too few to judge."], "members": [{"member": "RuH", "BEB on Hartree–Fock's levels": 6.95, "BEB on G₀W₀'s levels": 8.12}, {"member": "Ru(O)H", "BEB on Hartree–Fock's levels": 7.05, "BEB on G₀W₀'s levels": 8.24}, {"member": "RuO2H", "note": "Hartree–Fock's electronic state is only partly like DFT's, so the sum on its levels is rougher than usual.", "BEB on Hartree–Fock's levels": 7.01, "BEB on G₀W₀'s levels": 8.38}], "agreement": {"BEB on G₀W₀'s levels against BEB on Hartree–Fock's levels": {"on_each_member's_sign": {"agree": 3, "disagree": 0}, "on_each_pair's_order": {"agree": 2, "disagree": 1}, "mean_difference": 1.24, "mean_absolute_difference_as_percent_of_the_mean_size": 17.8, "mean_absolute_difference_in_changes_between_members_as_percent_of_their_mean_size": 200.0}}}, {"quantity": "the mean static electronic polarisability, in Å³", "methods_and_checks": ["ωB97M-V without its VV10 term, in PySCF, with all electrons in x2c-TZVPPall and diffuse functions. The polarisability is the electronic part alone, from the dipole in small static fields. The check that follows covers only the members that are marked as within it. On 16 measured polarisabilities (of hydrides, halides, three metallocenes and OsO4), ωB97M-V is off by a mean of 0.31 Å³ (3.6%), which passes the limit of 6% that was set beforehand, as do its trends."], "members": [{"member": "RuH", "ωB97M-V": 7.02}, {"member": "Ru(O)H", "ωB97M-V": 6.47}, {"member": "RuO2H", "ωB97M-V": 6.38}]}]}